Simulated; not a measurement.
{"formula": "Sr(SH)2", "space_group": "P-3m1", "property": "band gap", "method": {"name": "HSE06, without phonons or spin–orbit coupling, but for the values that name the coupling", "program": "dft", "known_error": "In our tests on crystals other than halides to which it gave 4 to 6 eV, HSE06 missed 14 measured band gaps by 0.4 eV on average, nearly always too narrow, and 28 edges of absorption by as much, either way."}, "structure": {"cell": {"a": 4.621, "c": 5.838}, "sites": [["Sr", "1a", 0, 0, 0], ["H", "2d", "1/3", "2/3", 0.4661], ["S", "2d", "1/3", "2/3", 0.236]], "relaxed_in": "r²SCAN+rVV10", "starting_structure": "a calculated one, made by putting other elements into a structure from the Materials Project or the Crystallography Open Database and relaxing it with the learned potential PET-OMat"}, "values": {"band_gap_eV": 4.56, "gap_type": "indirect", "valence_top_at": "Γ", "conduction_bottom_at": "M", "least_direct_gap_eV": 4.83, "least_direct_gap_at": "Γ", "band_gap_with_spin_orbit_eV": 4.53}, "ground_state": {"method": "r²SCAN+rVV10", "program": "dft", "energy_above_hull_meV_per_atom": 41, "band_gap_eV": 3.78, "magnetic_order": "none"}, "notes_on_the_results": {"notes": ["The gap with spin–orbit coupling is HSE06's, less the 0.03 eV that the coupling takes from the gap in r²SCAN on this structure."]}, "run_times": {"this_property": ["HSE06 single point with band energies (5 atoms, 4×4×4 k-mesh, bands at 1 k-point): 10 s on 16 vCPUs (Intel Xeon).", "r²SCAN single point, 2 runs (5 atoms): 4 s (100 k-points) and 6 s (448 k-points) on 4 vCPUs (Intel Xeon).", "r²SCAN single point with band energies, 3 runs (5 atoms, 100 k-points): from 4 s (bands at 21 k-points) to 10 s (bands at 22 k-points) on 4 vCPUs (Intel Xeon), summing to 21 s.", "r²SCAN+SOC single point with band energies (5 atoms, 100 k-points, with a search for the band edges over many further k-points): 6 s on 16 vCPUs (Intel Xeon).", "Together these used 6.3 vCPU-minutes.", "Of these, the runs added for a study of the band edges with spin–orbit coupling (methods run: r²SCAN, r²SCAN+SOC) used 3.7 vCPU-minutes.", "A calculation may also rest on runs that weren't added for it."]}}